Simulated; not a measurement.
{"formula": "SrFeBP2O8(OH)2", "space_group": "C2/c", "property": "electronic permittivity and Born charges", "method": {"name": "HSE06 perturbation theory, with the ions held, on the structure from r²SCAN+U (U = 2.5 eV on Fe), in its magnetic order and averaged over that order's domains", "program": "dft", "known_error": "In our tests of HSE06 on 15 magnetic insulators, beside four in which it gave no value or didn't finish, the electronic permittivity was typically 6% from the measured one, and no crystal's mean error was much over 10%, except in two compounds of Eu, whose values were 20 and 51% too high, but no tested crystal was molecular or hydrogen-bonded."}, "notes": ["The indices and the reflectance, at normal incidence, hold well below the gap and above the vibrations, and the polarisability is by Clausius and Mossotti's relation. A single permittivity is a mean over directions, and the single index and the reflectance follow from the mean electronic permittivity. The principal indices are listed lowest first, and the birefringence is their spread.", "Tensors have x along a and y in the plane of a and b, and a Born tensor is that of the atom at its site's listed position, with a row for each direction of the field. An element's sites are numbered in the structure's order.", "The structure's stability wasn't tested in HSE06.", "The remaining notes are on the crystal's structure and ground state.", "In our tests on oxides, the gap in r²SCAN with a U missed measured ones by 0.5 eV on average, and was about as often too wide as too narrow.", "r²SCAN+U can choose the wrong magnetic order, or give one to a crystal that really has none."], "structure": {"cell": {"a": 10.43, "b": 8.331, "c": 9.336, "beta": 117.18}, "sites": [["Sr", "4e", 0, 0.1505, 0.25], ["Fe", "4c", 0.25, 0.25, 0], ["H", "8f", 0.0208, 0.305, 0.5911], ["B", "4e", 0, 0.5363, 0.25], ["P", "8f", 0.2187, 0.0641, 0.6787], ["O", "8f", 0.0552, 0.3648, 0.8953], ["O", "8f", 0.1136, 0.4246, 0.2582], ["O", "8f", 0.1431, 0.1911, 0.5538], ["O", "8f", 0.1744, 0.1093, 0.1164], ["O", "8f", 0.1848, 0.083, 0.8221]], "relaxed_in": "r²SCAN+U (U = 2.5 eV on Fe)", "starting_structure": "a calculated one from the Materials Project"}, "values": {"electronic_permittivity": 2.92, "refractive_index": 1.71, "principal_refractive_indices": [1.684, 1.721, 1.723], "birefringence": 0.039, "reflectance_below_the_gap": 0.069, "electronic_polarisability_Å3_per_formula_unit": 16.8, "electronic_permittivity_tensor": [[2.88, 0, -0.06], [0, 2.97, 0], [-0.06, 0, 2.91]], "born_charges_e": [{"site": "Sr", "mean": 2.61, "tensor": [[2.69, 0, -0.04], [0, 2.54, 0], [-0.02, 0, 2.61]]}, {"site": "Fe", "mean": 3.75, "tensor": [[3.33, -0.26, -0.34], [0.54, 3.89, -0.03], [-0.11, 0.07, 4.05]]}, {"site": "H", "mean": 0.7, "tensor": [[1.07, -0.49, -0.16], [-0.46, 0.67, 0.06], [-0.04, -0.01, 0.36]]}, {"site": "B", "mean": 2.64, "tensor": [[2.68, 0, 0.5], [0, 2.73, 0], [0.17, 0, 2.51]]}, {"site": "P", "mean": 3.71, "tensor": [[3.61, -0.62, 0], [-0.44, 3.8, 0.42], [-0.28, 0.32, 3.72]]}, {"site": "O1", "mean": -1.57, "tensor": [[-1.64, 0.1, -0.27], [-0.07, -1.44, 0.53], [-0.25, 0.55, -1.62]]}, {"site": "O2", "mean": -1.83, "tensor": [[-2.79, 0.44, -0.5], [0.39, -1.62, -0.02], [-0.44, 0, -1.08]]}, {"site": "O3", "mean": -1.68, "tensor": [[-1.43, 0.51, -0.16], [0.33, -1.68, 0.33], [-0.07, 0.35, -1.93]]}, {"site": "O4", "mean": -1.92, "tensor": [[-1.59, -0.38, 0.36], [-0.43, -2.6, 0.71], [0.41, 0.86, -1.58]]}, {"site": "O5", "mean": -1.91, "tensor": [[-1.58, 0.15, 0.67], [0.14, -1.71, -0.84], [0.65, -0.69, -2.44]]}]}, "ground_state": {"method": "r²SCAN+U", "program": "dft", "energy_above_hull_meV_per_atom": 0, "magnetic_order": "antiferromagnetic"}, "notes_on_the_results": {"notes": ["The remaining notes are on the crystal's structure and ground state.", "The crystal's relaxation began in space group P-1 with 34 atoms in the primitive cell, and ended within 0.03 Å of the higher symmetry of space group C2/c."]}, "run_times": {"this_property": ["HSE06 single point (34 atoms, 18 k-points, spin-polarised): 28 s on 16 vCPUs (AMD EPYC).", "HSE06 DFPT permittivity and Born charges with their ground state (34 atoms, 18 k-points, further k-points of its own for the field's response, spin-polarised): 11 min on 32 vCPUs (Intel Xeon).", "Together these used 6.2 vCPU-hours."]}}